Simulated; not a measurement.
{"step": "Si–H + HF → Si–F + H₂", "site": "a dangling bond on Si, backed by two O and one Si", "place": "1.4 Å into the amorphous SiO₂ from interface 1, strained Si₀.₇₅Ge₀.₂₅(110) under SiO₂", "stack": "SiO₂ on strained Si₀.₇₅Ge₀.₂₅(110)", "series": ["a molecule that takes the H off one passivated site (at H123, a dangling bond on Si, backed by two O and one Si) in a stack of SiO₂ on strained Si₀.₇₅Ge₀.₂₅(110), by the molecule", "the step X–H + HF → X–F + H₂ (X is the site's own atom), at the dangling bonds in a stack of SiO₂ on strained Si₀.₇₅Ge₀.₂₅(110)", "X–H + HF → X–F + H₂ (X is the site's own atom), at the dangling bond that H123 leaves in a stack of SiO₂ on Si(110), and in stacks of the same bonding, by the channel's share of Ge"], "model": "The clean cell has 231 atoms and is 10.9 × 11.5 Å in the plane. It repeats 19 Å of Si₀.₇₅Ge₀.₂₅ and 12 Å of amorphous SiO₂, with no vacuum. In the plane the Si₀.₇₅Ge₀.₂₅ has r²SCAN's lattice constant of Si (a = 5.444 Å). The alloy has its share of Ge in each plane, at random, but its atoms that bond to the film's anions are all Si, and so are those that bear H. Its band edges are those of a 16-atom cell, which in r²SCAN lay within 0.06 eV (about 10% of the gap) of the mean of six random 64-atom ones. The film is one small, fully bonded network of about 2.3 g/cm³, which stands in for the glass. The channel's atoms with one, two and three bonds to O number 10, 1 and 0 at interface 1, and 10, 0 and 0 at interface 2. The cell has the bonds of a model of SiO₂ on Si(110). That is one of 48 networks that were annealed by switching bonds under a model of springs, with six H atoms on chosen sorts of site. The learned potential PET-MAD relaxed the lowest, and r²SCAN chose among eight for a low energy, a clean gap, a small field in the channel and a usual density. The cell was aged until 47 anneals and pushes with PET-MAD proposed nothing that r²SCAN put 0.01 eV lower. r²SCAN then relaxed its atoms and its period. A real interface has many local structures, and this is only one.", "method": "Plane-wave PAW DFT in our DFT code, with waves that fade out about a cutoff of 510 eV and end at 561, the one k-point (¼, ¼, ¼) and 0.01 eV of Gaussian smearing. A model of springs sketched routes for this step, with its possible partners and the sides from which they meet. A learned potential followed those, and proposed 3 routes. The meta-GGA r²SCAN took a single point at each one's top, and relaxed the ends of the lowest 2, with all atoms free in a fixed lattice. It ran a climbing-image nudged elastic band of five inner images on 1 of them. The screened hybrid HSE06 then relaxed that route's ends and band again. The values in the double range-separated hybrid HISS are single points on HSE06's structures. The values in r²SCAN+rVV10 and the GGA RPBE are single points on r²SCAN's structures. The periodic images of each stage's fitted dipole are removed by this study's own model of layered dielectrics. Every functional's start, top and end were solved with a search for lower electronic states. This is one step at one site of one model, and another mechanism can be lower. The energies have no vibrations, tunnelling or temperature.", "known_errors": "Against 10 measured activation energies of H₂'s reaction with dangling bonds and of the H's loss, with zero-point terms, HSE06 was 0.35 eV off on average (16% of their size). That missed our marks, but beat predicting no change between like cases. The others' mean misses were: HISS 0.36 eV (17%), r²SCAN 0.39 eV (18%). At the Si and Ge of a channel, its barriers counted from H₂ in the gas were on average 0.33 eV too low (21%), and its energies to free an H atom 0.48 eV too high (18%). Some of the measured barriers count from H₂ dissolved in the oxide, which could move that first error by 0.1 eV (6%) either way. Those are all in Si, SiGe, SiC or SiO₂, and no other material's, passivant's or step's energy was checked. In 162 cases drawn at random, a wider search from another seed found a top over 0.1 eV lower in r²SCAN for 11, by up to 1.05 eV (65% of its barrier). In 124 cases, VASP's r²SCAN barrier on the same structures differed by 0.01 eV on average (0.9%). A site alone was relaxed once from the clean stack's structure, with no search for lower forms. ", "notes": ["In r²SCAN another route's end, with the products placed otherwise, lies 0.50 eV under this one's, so the barrier from there is that much higher."], "conventions": "The reaction energy is the end's less the start's. Each is this route's own local minimum, with the reactants or the products side by side, and their lowest form can lie well under it. Atoms keep their numbers in the clean stack, but for added ones and the site's own H, which follow those, and z runs across the layers. Each near atom is given in one periodic image, so a bond may cross the cell's edge. An IAO charge is an atom's charge in our DFT code's intrinsic atomic orbitals.", "bonds_in_HSE06": {"broken": ["Si122–H232", "F233–H234"], "formed": ["Si122–F233", "H232–H234"]}, "barrier_eV": {"HSE06": 1.55, "HISS": 1.66, "r²SCAN": 1.45, "r²SCAN+rVV10": 1.45, "RPBE": 1.48}, "reverse_barrier_eV": {"HSE06": 2.06, "HISS": 2.25, "r²SCAN": 2.07, "r²SCAN+rVV10": 2.07, "RPBE": 1.82}, "reaction_energy_eV": {"HSE06": -0.51, "HISS": -0.6, "r²SCAN": -0.62, "r²SCAN+rVV10": -0.62, "RPBE": -0.34}, "eV over the neutral passivated site alone and HF in the gas": {"start": {"HSE06": -0.21, "HISS": -0.26, "r²SCAN": -0.38, "r²SCAN+rVV10": -0.53, "RPBE": 0.1}, "top": {"HSE06": 1.34, "HISS": 1.4, "r²SCAN": 1.07, "r²SCAN+rVV10": 0.92, "RPBE": 1.58}, "end": {"HSE06": -0.72, "HISS": -0.85, "r²SCAN": -1.0, "r²SCAN+rVV10": -1.15, "RPBE": -0.25}}, "eV over the neutral passivated site alone and H₂ in the gas": {"start": {"HSE06": 1.1, "HISS": 1.12, "r²SCAN": 1.15, "r²SCAN+rVV10": 1.06, "RPBE": 1.28}, "top": {"HSE06": 2.65, "HISS": 2.77, "r²SCAN": 2.6, "r²SCAN+rVV10": 2.51, "RPBE": 2.77}, "end": {"HSE06": 0.58, "HISS": 0.52, "r²SCAN": 0.53, "r²SCAN+rVV10": 0.43, "RPBE": 0.94}}, "reaction_energy_between_the_separated_parts_eV": {"HSE06": -1.31, "HISS": -1.37, "r²SCAN": -1.53, "r²SCAN+rVV10": -1.58, "RPBE": -1.19}, "agreement_of_the_functionals": {"spread_of_the_barrier": "0.21 eV, or 14% of HSE06's barrier", "all_give_the_reaction_energy_one_sign": true}, "paths": {"HSE06": {"distance_along_it_angstrom": [0.0, 1.06, 1.79, 3.23, 4.63, 6.19, 7.39], "uncorrected_energy_eV": [0.0, 0.24, 0.34, 1.55, 0.12, -0.44, -0.51], "lengths_angstrom": {"Si122–H232": [1.47, 1.48, 1.49, 1.67, 2.52, 3.08, 3.2], "Si122–F233": [2.97, 3.0, 2.93, 1.96, 1.61, 1.59, 1.59], "H232–H234": [2.58, 1.98, 1.65, 0.96, 0.74, 0.74, 0.74], "F233–H234": [0.94, 0.93, 0.93, 1.21, 1.97, 2.13, 2.27]}}, "r²SCAN": {"distance_along_it_angstrom": [0.0, 0.64, 2.08, 3.13, 4.62, 6.33, 7.38], "uncorrected_energy_eV": [0.0, 0.08, 0.45, 1.45, -0.02, -0.57, -0.62], "lengths_angstrom": {"Si122–H232": [1.48, 1.48, 1.5, 1.67, 2.57, 3.14, 3.19], "Si122–F233": [2.94, 2.89, 2.79, 1.98, 1.61, 1.6, 1.59], "H232–H234": [2.59, 2.31, 1.54, 0.96, 0.74, 0.74, 0.74], "F233–H234": [0.94, 0.94, 0.94, 1.22, 1.99, 2.15, 2.25]}}}, "hydrogen's_vibrations_in_r²SCAN": {"moving_atoms_with_all_others_held": ["H232", "H234"], "harmonic_modes_per_cm": {"start": [589, 677, 782, 847, 2213, 3522], "top": ["766i", 376, 1085, 1126, 1767, 2071], "end": [301, 366, 511, 587, 634, 4454]}, "zero_point_energy_to_add_eV": {"barrier": {"H": -0.137, "D": -0.097}, "reverse_barrier": {"H": -0.027, "D": -0.019}, "reaction_energy": {"H": -0.11, "D": -0.078}}}, "rates": {"about": "Estimates as (kT/h) exp(−barrier/kT), with any zero-point term above, and with no entropy or tunnelling. They are for atoms that already lie as at that end, so the supply of a reactant isn't in them. A barrier under 0.15 eV has none, nor has a path with no top between its ends, or an end that is held or that lies over a dip. The isotope ratio is from the harmonic partition functions of the modes above. An error of 0.1 eV is a factor of 18 at 125 °C, and of 6 at 400 °C.", "forward at 125 °C": {"log10_per_second": {"HSE06": -5.0, "HISS": -6.4, "r²SCAN": -3.7, "r²SCAN+rVV10": -3.7, "RPBE": -4.1}, "spread_in_decades": 2.7, "rate_over_that_with_D_for_every_moving_H": 3.6}, "forward at 400 °C": {"log10_per_second": {"HSE06": 2.6, "HISS": 1.7, "r²SCAN": 3.3, "r²SCAN+rVV10": 3.3, "RPBE": 3.1}, "spread_in_decades": 1.6, "rate_over_that_with_D_for_every_moving_H": 2.4}, "reverse at 125 °C": {"log10_per_second": {"HSE06": -12.8, "HISS": -15.2, "r²SCAN": -12.9, "r²SCAN+rVV10": -12.9, "RPBE": -9.8}, "spread_in_decades": 5.4, "rate_over_that_with_D_for_every_moving_H": 2.1}, "reverse at 400 °C": {"log10_per_second": {"HSE06": -2.1, "HISS": -3.5, "r²SCAN": -2.1, "r²SCAN+rVV10": -2.1, "RPBE": -0.3}, "spread_in_decades": 3.2, "rate_over_that_with_D_for_every_moving_H": 2.0}}, "electrons_in_HSE06": {"gap of Si₀.₇₅Ge₀.₂₅, eV": 0.9, "start": {"iao_charges": {"H232": -0.16, "F233": -0.49, "H234": 0.47, "Si122": 1.2}}, "top": {"iao_charges": {"H232": -0.12, "F233": -0.53, "H234": 0.3, "Si122": 1.41}}, "end": {"iao_charges": {"H232": 0.02, "F233": -0.54, "H234": -0.02, "Si122": 1.56}}}, "ends_in_HSE06": {"start": [{"atom": "H232", "bonds_angstrom": {"Si122": 1.474}}, {"atom": "F233", "bonds_angstrom": {"H234": 0.938}}, {"atom": "H234", "bonds_angstrom": {"F233": 0.938}}, {"atom": "Si122", "bonds_angstrom": {"H232": 1.474, "O228": 1.617, "O189": 1.627, "Si113": 2.328}, "bond_angles_degrees": [103.2, 106.9, 107.9, 111.6, 111.8, 114.5]}], "end": [{"atom": "H232", "bonds_angstrom": {"H234": 0.74}}, {"atom": "F233", "bonds_angstrom": {"Si122": 1.585}}, {"atom": "H234", "bonds_angstrom": {"H232": 0.74}}, {"atom": "Si122", "bonds_angstrom": {"F233": 1.585, "O228": 1.601, "O189": 1.614, "Si113": 2.343}, "bond_angles_degrees": [103.4, 105.6, 109.6, 112.0, 112.1, 113.5]}]}, "near_atoms_in_HSE06_angstrom": {"start": {"H234": [0.73, -1.26, 1.49], "H232": [-0.17, -0.21, -0.69], "F233": [1.38, -0.59, 1.6], "Si122": [1.15, -0.24, -1.34], "O202": [-0.83, -1.98, 1.23], "O163": [-1.62, 0.71, 1.85], "O189": [1.85, -1.64, -0.91], "O228": [1.96, 1.09, -0.88], "Si130": [-1.96, -0.87, 1.69], "H129": [1.4, 0.99, 2.57], "O175": [-3.03, -0.95, 0.47], "O193": [-1.49, 1.96, -2.27], "Si113": [0.63, -0.18, -3.61], "O207": [-3.36, 1.54, -0.53], "O128": [1.68, 1.79, 3.04], "O205": [-1.41, -2.65, -2.5], "Si142": [-3.91, 0.02, -0.5], "Si155": [-2.59, 2.69, -1.37], "Si159": [-1.32, -3.56, 1.12], "Si154": [2.64, 2.5, -1.26], "Si118": [-0.61, 1.82, -3.67], "O224": [-2.21, -1.32, 3.24], "Si157": [2.78, -2.86, -1.43], "Si117": [-0.49, -2.22, -3.8], "O225": [0.25, -1.05, 4.34], "O176": [-3.94, -0.49, -2.02], "O160": [4.11, 1.17, 2.15], "O183": [-0.09, -4.44, 1.65], "Si137": [-2.04, -4.03, -1.91], "O178": [2.87, -1.23, 4.08], "Si116": [-4.74, -0.22, -3.46]}, "top, those over 0.1 Å from the start": {"H234": [0.0, 0.0, 0.0], "H232": [-0.35, -0.12, -0.89], "F233": [0.99, 0.04, 0.71], "Si122": [1.29, -0.22, -1.21], "O202": [-0.91, -2.03, 1.17], "O228": [2.13, 1.13, -1.15], "H129": [1.35, 1.12, 2.34], "Si113": [0.63, -0.21, -3.49], "O128": [1.65, 1.69, 3.06], "Si154": [2.73, 2.61, -1.33]}, "end, those over 0.1 Å from the start": {"H234": [-1.6, -0.08, -1.87], "H232": [-1.77, -0.8, -1.87], "F233": [0.08, 0.07, -0.34], "Si122": [1.31, -0.2, -1.3], "O202": [-0.91, -2.02, 1.16], "O228": [2.3, 1.02, -0.99], "H129": [1.21, 1.05, 3.03], "O175": [-3.12, -0.92, 0.5], "O193": [-1.49, 2.08, -2.3], "O128": [1.62, 1.91, 3.08], "O205": [-1.41, -2.78, -2.51], "Si154": [2.76, 2.53, -1.28], "O176": [-4.13, -0.52, -1.98], "O160": [4.03, 1.14, 2.22], "Si137": [-2.06, -4.13, -1.91]}}, "run_times": ["r²SCAN relaxation in our DFT code (231 atoms): 51 s on 16 vCPUs (AMD EPYC).", "r²SCAN single point with a search for lower states in our DFT code, 5 runs (231 to 233 atoms): 114 to 287 s each on 16 vCPUs (AMD EPYC, AMD EPYC 9755, Intel Xeon).", "sketches of the reaction's routes from a model of springs: 5 s on 2 vCPUs (AMD EPYC).", "searches for saddles and their ends with a learned potential, and not DFT (233 atoms): 115 s on one shared H100.", "r²SCAN single point in our DFT code, 3 runs (233 atoms): 38 to 123 s each on 16 vCPUs (AMD EPYC, Intel Xeon).", "r²SCAN relaxation of a reaction's end in our DFT code, 5 runs (231 to 233 atoms): 76 to 248 s each on 16 vCPUs (AMD EPYC, Intel Xeon).", "r²SCAN elastic band in our DFT code (233 atoms): 1,754 s on 16 vCPUs (Intel Xeon).", "HSE06 relaxation in our DFT code (231 atoms): 279 s on 16 vCPUs (AMD EPYC).", "HSE06 single point with a search for lower states in our DFT code (231 atoms): 31 s on one H200.", "HSE06 relaxation of a reaction's end in our DFT code, 3 runs (231 to 233 atoms): 347 to 482 s each on 16 vCPUs (Intel Xeon).", "HSE06 elastic band in our DFT code (233 atoms): 6,115 s on 32 vCPUs (AMD EPYC 9755).", "HSE06 single point with a search for lower states in our DFT code, 4 runs (231 to 233 atoms): 34 to 35 s each on one H100.", "HISS single point with a search for lower states in our DFT code, 4 runs (231 to 233 atoms): 49 to 51 s each on one H100.", "HISS single point with a search for lower states in our DFT code (231 atoms): 48 s on one H200.", "RPBE single point with a search for lower states in our DFT code, 5 runs (231 to 233 atoms): 90 to 154 s each on 16 vCPUs (AMD EPYC, Intel Xeon).", "r²SCAN+rVV10 single point with a search for lower states in our DFT code, 5 runs (231 to 233 atoms): 125 to 273 s each on 16 vCPUs (AMD EPYC, Intel Xeon).", "r²SCAN displacements of hydrogen in our DFT code, 3 runs (233 atoms): 347 to 566 s each on 16 vCPUs (AMD EPYC, Intel Xeon)."]}